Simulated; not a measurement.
{"formula": "Ce3GaS6", "space_group": "Cmc2_1", "property": "electric field gradients and quadrupole couplings", "method": {"name": "r²SCAN", "program": "dft", "known_error": "In our tests on 74 crystals, none a known magnet or with a U, 83 quadrupole couplings lay typically 10% from the measured ones, but small ones can be far off, and in four salts with nearly degenerate d orbitals Fe's Mössbauer splittings were mostly 1.6 to 3 times too large."}, "notes": ["The gradients are for atoms at rest. Vzz is the tensor's principal value of largest size. A coupling is the size of eQVzz/h, for the isotope's tabulated quadrupole moment Q (Stone, IAEA, INDC(NDS)-0833, 2021). A site's number counts its element's sites in the structure's order.", "Spin–orbit coupling is left out, which can move the gradients at and beside Ce. In our tests it moved some heavy elements' by next to nothing, and Bi's in Bi₂Se₃ by over half.", "The gradients are those of the magnetic state, whose order, uneven filling of the orbitals or slight distortion can give a site a gradient or an asymmetry that the structure's symmetry forbids. Where it makes a site's atoms differ, the largest is given. An NQR line leaves out the hyperfine field of that order, which would split it.", "The remaining notes are on the crystal's structure and ground state.", "r²SCAN leaves the 4f electron of trivalent Ce at the Fermi level, which can make an insulator a metal. A partly filled 4f shell has several states in r²SCAN, and a calculation can end in one that is up to 0.1 eV per atom above the lowest.", "Beside the open 4f shell of trivalent Ce, Eu or Yb, the gap in r²SCAN usually opens at the 4f levels, and was 4 to 8 times too narrow in our tests on five oxides.", "r²SCAN can choose the wrong magnetic order, or give one to a crystal that really has none."], "caution": "Some of these results are doubtful; see the notes after them.", "structure": {"cell": {"a": 11.073, "b": 13.827, "c": 6.675}, "sites": [["Ce", "4a", 0, 0.1037, 0], ["Ce", "8b", 0.1859, 0.3985, 0.0684], ["Ga", "4a", 0, 0.3037, 0.6151], ["S", "4a", 0, 0.2844, 0.2765], ["S", "4a", 0, 0.4582, 0.7471], ["S", "8b", 0.1607, 0.0221, 0.2857], ["S", "8b", 0.1613, 0.2376, 0.779]], "relaxed_in": "r²SCAN", "starting_structure": "a calculated one from the Alexandria database"}, "values": {"sites": {"Ce1": {"Vzz_1e21_V_per_m2": null}, "Ce2": {"Vzz_1e21_V_per_m2": null}, "Ga": {"Vzz_1e21_V_per_m2": -1.72, "asymmetry": 0.69, "Vzz_axis": "towards a neighbouring S", "isotope": "69Ga", "quadrupole_coupling_size_MHz": 7.12, "highest_NQR_line_MHz": 3.83}, "S1": {"Vzz_1e21_V_per_m2": 10.7, "asymmetry": 0.1, "isotope": "33S", "quadrupole_coupling_size_MHz": 18.0, "highest_NQR_line_MHz": 9.01}, "S2": {"Vzz_1e21_V_per_m2": 6.52, "asymmetry": 0.1, "isotope": "33S", "quadrupole_coupling_size_MHz": 10.9, "highest_NQR_line_MHz": 5.48}, "S3": {"Vzz_1e21_V_per_m2": -1.05, "asymmetry": 0.61, "isotope": "33S", "quadrupole_coupling_size_MHz": 1.76, "highest_NQR_line_MHz": 0.935}, "S4": {"Vzz_1e21_V_per_m2": 7.69, "asymmetry": 0.27, "isotope": "33S", "quadrupole_coupling_size_MHz": 12.9, "highest_NQR_line_MHz": 6.53}}}, "ground_state": {"method": "r²SCAN", "program": "dft", "energy_above_hull_meV_per_atom": 0, "magnetic_order": "ferromagnetic", "kind_of_order_is_decided_in_this_method": false}, "notes_on_the_results": {"notes": ["In 10²¹ V/m², Vzz comes out as +4.3 (asymmetry 0.20) at Ce1 and −7.08 (asymmetry 0.83) at Ce2. That isn't given as a value, since the f shell may be partly filled, and this calculation can't be relied on for which of its orbitals are filled.", "Where the asymmetry is near 1, Vzz's sign and axis say little.", "The remaining notes are on the crystal's structure and ground state.", "The magnetic order is undecided, since the lowest states are too close to rank with confidence."]}, "run_times": {"this_property": ["r²SCAN single point with electric field gradients, with its SCF unconverged (20 atoms, 96 k-points, spin-polarised): 9.8 min on 16 vCPUs (Intel Xeon).", "r²SCAN single point with electric field gradients (20 atoms, 96 k-points, spin-polarised): 13 min on 16 vCPUs (Intel Xeon).", "r²SCAN single point, with its SCF unconverged (20 atoms, 96 k-points, spin-polarised): 6.6 min on 16 vCPUs (Intel Xeon).", "r²SCAN single point (20 atoms, 96 k-points, spin-polarised): 8.7 min on 16 vCPUs (Intel Xeon).", "Together these used 10 vCPU-hours."]}}